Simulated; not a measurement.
{"formula": "HgRu2O6", "space_group": "P-31m", "property": "orbital make-up of the electronic states", "method": {"name": "r²SCAN, with Löwdin's projections of the states", "program": "our DFT code", "known_error": "In our tests on 61 crystals, our DFT code and VASP agreed within 0.05 eV on a centre and 1 point on a share nine times in ten, but another choice of orbitals often changes a share by 10 to 60% of itself, and typically moves a centre by 0.1 eV, or by 0.3 for an early metal's d and 0.7 for a metal's p."}, "notes": ["Our DFT code projects the states on free atoms' orbitals, made orthogonal by Löwdin's method, and our own script averages over energy, so counts and shares are approximate.", "A shell's centre is the mean energy of the middle 80% of its filled states, over all its element's atoms, and its marks are the means around their 10% and 90% points. Its count includes its share of the bonds, so a formally empty shell has one too.", "What a shell has below the lowest energy that is counted, as in the 2s bands of N, O and F, is left out, so its count can be short.", "Energies are from the valence-band top, and states are counted down to −12 eV, or −17 for Hg 5d. A shell may have gaps between its marks, so its centre is a mean and needn't be a level. Weight in a distant band can pull a mark far out, and the centre too.", "The shares of the highest filled and the lowest empty state are means over any states that are degenerate with them. Those within 0.3 eV can differ, since a flatter band nearby can outweigh that state.", "The rest of the states lies in shells that aren't named, such as most elements' outer s, or in no orbital, as between the atoms. Most metals' empty p shells aren't projected on, so their neighbours' counts and shares take in part of that weight.", "These states are calculated without spin–orbit coupling, which would split Hg 5d.", "The remaining notes are on the crystal's structure and ground state.", "The magnetic orders were compared without spin–orbit coupling, which is strong on Ru, and can change which is lowest.", "r²SCAN can choose the wrong magnetic order, or give one to a crystal that really has none."], "caution": "The crystal's structure or ground state is in some doubt; see the notes after the results.", "values": {"filled_shells": {"Hg 5d": {"electrons_per_atom": 9.9, "centre_eV": -5.67, "lower_mark_eV": -7.1, "upper_mark_eV": -3.4}, "Ru 4d": {"electrons_per_atom": 5.6, "centre_eV": -4.53, "lower_mark_eV": -7.3, "upper_mark_eV": -0.8}, "O 2p": {"electrons_per_atom": 4.8, "centre_eV": -3.95, "lower_mark_eV": -7.0, "upper_mark_eV": -1.3}}, "shares_within_0.3_eV_of_the_valence_band_top_percent": {"O 2p": 54, "Ru 4d": 37, "Hg 5d": 5, "the rest": 4}, "shares_within_0.3_eV_of_the_conduction_band_bottom_percent": {"Ru 4d": 61, "O 2p": 29, "Hg 5d": 1, "the rest": 10}, "shares_of_the_highest_filled_state_percent": {"O 2p": 56, "Ru 4d": 33, "Hg 5d": 6, "the rest": 4}, "shares_of_the_lowest_empty_state_percent": {"Ru 4d": 62, "O 2p": 26, "Hg 5d": 1, "the rest": 11}}, "structure": {"cell": {"a": 5.19, "c": 4.791}, "sites": [["Hg", "1a", 0, 0, 0], ["Ru", "2d", "1/3", "2/3", 0.5], ["O", "6k", 0.3733, 0, 0.2811]], "relaxed_in": "r²SCAN", "starting_structure": "a calculated one from the Alexandria database"}, "ground_state": {"method": "r²SCAN", "program": "our DFT code", "energy_above_hull_meV_per_atom": 36, "magnetic_order": "antiferromagnetic"}, "notes_on_the_results": {"notes": ["The remaining notes are on the crystal's structure and ground state.", "In its magnetic order, a distortion strains the crystal by up to 0.8% and shifts atoms by up to 0.05 Å, which is averaged out in the structure that is given.", "The ground state's band edges weren't searched for again with spin–orbit coupling, so its gap with that may be too wide.", "Without a U, the gap in r²SCAN of a compound with moments on an open d shell can be several times too narrow."]}, "run_times": {"this_property": ["Our DFT code, r²SCAN single point with density of states (36 atoms, 5×5×5 k-mesh, 9×9×9 k-mesh for the density of states, spin-polarised): 19 min on 16 vCPUs (Intel Xeon)."]}}